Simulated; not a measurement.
{"formula": "V12Sn3P", "space_group": "Pmmm", "property": "relaxed structure and formation energy", "method": {"name": "r²SCAN", "program": "dft", "known_error": "On magnetic metals in our tests, it missed measured formation enthalpies by 0.08 eV per atom and volumes by 2% on average. Its competing phases and elements may have used any of our builds. Put on one zero, their energies agreed within 0.13 meV per atom in nine of ten, but about one magnetic run in fifty ended in another state."}, "notes": ["A learned potential took the relaxation's first steps, and DFT finished it. No distortion of lower symmetry was looked for, except any that an order of spins or orbitals brings, so the crystal may be unstable against one.", "The values with spin–orbit coupling rest on a further run, with no atom moved and the spins started along c. All the others leave it out.", "The hull is built from a list of measured and predicted phases of these elements, in the same method. Most of those were relaxed by a learned potential and then loosely by DFT, which in a few left the potential's cell as it was.", "In our tests the cohesive energies of 22 transition metals missed by 0.4 eV per atom on average, and a compound carries its elements' errors in proportion.", "The states at the Fermi level are averaged over about 0.1 eV.", "A label such as V1 counts that element's sites, in the structure's order.", "The formation energy is relative to bcc V, grey Sn and black P (measured enthalpies usually start from red P or else from white P, which lies higher).", "Our list of phases has no other structure of this formula, so none was compared.", "r²SCAN puts grey tin, the reference for Sn, about 0.1 eV per atom too far below white tin, the metal (against the real difference in Mehl et al., arXiv:2010.07168). So a metal's formation energy can be about 0.1 eV too high for each Sn atom, as our fit to measured intermetallics also finds, with a wide scatter. That changes its energy above the hull only where elemental Sn is a competing phase.", "r²SCAN can give a metal moments that are too large, or that the real one lacks, and can choose the wrong order."], "caution": "Some of these results are doubtful; see the notes after them.", "values": {"formation_energy_eV_per_atom": -0.233, "energy_above_hull_meV_per_atom": 61, "cohesive_energy_eV_per_atom": 4.56, "band_gap_eV": 0.0, "states_at_fermi_level_per_eV_per_atom": 0.77, "unenhanced_sommerfeld_coefficient_mJ_per_K2_per_mol_of_atoms": 1.83, "density_g_per_cm3": 7.12, "volume_Å3_per_atom": 14.55, "magnetic_order": "antiferromagnetic", "kind_of_order_is_decided_in_this_method": true, "net_moment_μB_per_formula_unit": 0.0, "formation_energy_with_spin_orbit_eV_per_atom": -0.234, "band_gap_with_spin_orbit_eV": 0.0, "states_at_fermi_level_with_spin_orbit_per_eV_per_atom": 0.77, "dimensions_of_bonding": 3, "is_polar": false, "nearest_neighbours_Å": {"V–V": 2.27, "V–P": 2.55, "V–Sn": 2.73}, "neighbours": {"V1": "10 V (2 at 2.40 to 2.47 and 8 at 2.98 to 3.18 Å) and 4 Sn (2 at 2.73 and 2 at 2.76 Å)", "V2": "10 V (1 at 2.28 and 9 at 2.60 to 2.98 Å), 2 P at 2.69 Å and 2 Sn at 2.75 Å", "V3": "10 V (2 at 2.47 to 2.54 and 8 at 2.98 to 3.04 Å) and 4 Sn (2 at 2.73 and 2 at 2.74 Å)", "V4": "10 V (2 at 2.27 to 2.54 and 8 at 2.93 to 2.98 Å), 2 P at 2.69 Å and 2 Sn at 2.75 Å", "V5": "10 V at 2.31 to 3.18 Å, 1 P at 2.55 Å and 3 Sn (2 at 2.76 and 1 at 2.88 Å)", "Sn1": "12 V (8 at 2.73 and 4 at 2.88 Å) [distorted icosahedron]", "Sn2": "12 V (2 at 2.74, 4 at 2.75 and 6 at 2.76 Å) [icosahedron]", "P": "12 V (4 at 2.55 and 8 at 2.69 Å) [distorted PV₁₂ icosahedron]"}, "lowest_mixture_of_other_formulas": [{"formula": "V3Sn", "space_group": "Pm-3n", "share_of_atoms": 0.75, "formation_energy_eV_per_atom": -0.147, "structure_is_from": "the Materials Project"}, {"formula": "V3P", "space_group": "P4_2/n", "share_of_atoms": 0.25, "formation_energy_eV_per_atom": -0.735, "structure_is_from": "the Materials Project"}], "energy_above_that_mixture_meV_per_atom": 61}, "structure": {"cell": {"a": 4.865, "b": 4.875, "c": 9.814}, "sites": [["V", "2m", 0, 0.2465, 0], ["V", "2n", 0, 0.2664, 0.5], ["V", "2s", 0.5, 0, 0.1259], ["V", "2s", 0.5, 0, 0.3844], ["V", "4x", 0.2621, 0.5, 0.2688], ["Sn", "1f", 0.5, 0.5, 0], ["Sn", "2q", 0, 0, 0.2535], ["P", "1h", 0.5, 0.5, 0.5]], "relaxed_in": "r²SCAN", "before_relaxation": {"source": "a calculated one, made by putting other elements into a structure from the Materials Project or the Crystallography Open Database and relaxing it with the learned potential PET-OMat", "space_group": "Pmmm", "cell": {"a": 4.883, "b": 4.89, "c": 9.78}, "sites": [["V", "2m", 0, 0.2433, 0], ["V", "2n", 0, 0.2699, 0.5], ["V", "2s", 0.5, 0, 0.1267], ["V", "2s", 0.5, 0, 0.386], ["V", "4x", 0.2622, 0.5, 0.2666], ["Sn", "1f", 0.5, 0.5, 0], ["Sn", "2q", 0, 0, 0.2524], ["P", "1h", 0.5, 0.5, 0.5]]}}, "notes_on_the_results": {"notes": ["In its magnetic order, a distortion strains the crystal by up to 0.7% and shifts atoms by up to 0.07 Å, which is averaged out in the structure that is given."]}, "run_times": {"relaxation_and_ground_state": ["The learned potential PET-OMat, first guess at the structure, which DFT may not use (16 atoms): 8 s on 4 vCPUs (AMD EPYC).", "r²SCAN single point, 3 runs (16 atoms): from 12 s (144 k-points, light settings) to 21 s (48 k-points, spin-polarised) on 4 vCPUs (AMD EPYC), summing to 46 s.", "r²SCAN single point, 17 runs: from 11 s (16 atoms, 144 k-points, spin-polarised, light settings) to 98 s (16 atoms, 392 k-points, spin-polarised) on 16 vCPUs, summing to 6.8 min.", "r²SCAN relaxation, 3 runs (16 atoms, spin-polarised): from 29 s (180 k-points, 5 steps) to 8.8 min (392 k-points, 17 steps) on 16 vCPUs (AMD EPYC), summing to 9.8 min.", "r²SCAN single point with band energies (16 atoms, 392 k-points, bands at 289 k-points, spin-polarised): 2.2 min on 16 vCPUs (AMD EPYC).", "r²SCAN single point with density of states (16 atoms, 72 k-points, 576-point k-mesh for the density of states, spin-polarised): 34 s on 16 vCPUs (AMD EPYC).", "r²SCAN+SOC single point with density of states (16 atoms, 72 k-points, 576-point k-mesh for the density of states): 3.0 min on 16 vCPUs (AMD EPYC).", "Together these used 6.0 vCPU-hours."]}}